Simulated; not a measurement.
{"formula": "C8H12MgN2O8", "space_group": "P2_1/c", "property": "electric field gradients and quadrupole couplings", "method": {"name": "r²SCAN+rVV10", "program": "dft", "known_error": "In our tests on 74 crystals, 83 quadrupole couplings of various elements lay typically 10% from the measured ones, and within 25% four times in five, though small ones can be far off."}, "notes": ["The gradients are for atoms at rest. Vzz is the tensor's principal value of largest size. A coupling is the size of eQVzz/h, for the isotope's tabulated quadrupole moment Q (Stone, IAEA, INDC(NDS)-0833, 2021). A site's number counts its element's sites in the structure's order.", "Our tests had no ²H, and no ¹⁴N in a molecule. Where water or a CH₃, NH₃ or NH₄ group turns, a measured coupling is an average, and can be far smaller.", "The remaining notes are on the crystal's structure and ground state.", "The gap in r²SCAN+rVV10 is typically 20 to 30% too narrow, by our tests."], "caution": "Some of these results are doubtful; see the notes after them.", "structure": {"cell": {"a": 7.603, "b": 9.385, "c": 7.37, "beta": 108.71}, "sites": [["N", "4e", 0.3596, 0.079, 0.5377], ["H", "4e", 0.1446, 0.0865, 0.6534], ["H", "4e", 0.2223, 0.609, 0.9199], ["H", "4e", 0.2561, 0.2508, 0.6514], ["H", "4e", 0.3466, 0.5874, 0.549], ["H", "4e", 0.3374, 0.6137, 0.1705], ["H", "4e", 0.3569, 0.079, 0.039], ["Mg", "2a", 0, 0, 0], ["C", "4e", 0.0521, 0.1892, 0.3808], ["C", "4e", 0.2052, 0.155, 0.5691], ["C", "4e", 0.348, 0.5754, 0.0339], ["C", "4e", 0.4937, 0.1521, 0.5007], ["O", "4e", 0.0301, 0.6936, 0.6343], ["O", "4e", 0.0161, 0.094, 0.2553], ["O", "4e", 0.2896, 0.4995, 0.5748], ["O", "4e", 0.4948, 0.2146, 0.9954]], "relaxed_in": "r²SCAN+rVV10", "starting_structure": "a measured one from the Crystallography Open Database"}, "values": {"sites": {"N": {"Vzz_1e21_V_per_m2": -8.12, "asymmetry": 0.08, "Vzz_axis": "at 88° to its shortest bond (to C)", "isotope": "14N", "quadrupole_coupling_size_MHz": 4.01, "highest_NQR_line_MHz": 3.09}, "H1": {"Vzz_1e21_V_per_m2": 2.56, "asymmetry": 0.07, "isotope": "2H", "quadrupole_coupling_size_MHz": 0.177, "highest_NQR_line_MHz": 0.136}, "H2": {"Vzz_1e21_V_per_m2": 2.46, "asymmetry": 0.06, "isotope": "2H", "quadrupole_coupling_size_MHz": 0.17, "highest_NQR_line_MHz": 0.13}, "H3": {"Vzz_1e21_V_per_m2": 2.8, "asymmetry": 0.06, "isotope": "2H", "quadrupole_coupling_size_MHz": 0.193, "highest_NQR_line_MHz": 0.148}, "H4": {"Vzz_1e21_V_per_m2": 3.48, "asymmetry": 0.14, "isotope": "2H", "quadrupole_coupling_size_MHz": 0.24, "highest_NQR_line_MHz": 0.188}, "H5": {"Vzz_1e21_V_per_m2": 2.58, "asymmetry": 0.09, "isotope": "2H", "quadrupole_coupling_size_MHz": 0.179, "highest_NQR_line_MHz": 0.138}, "H6": {"Vzz_1e21_V_per_m2": 3.38, "asymmetry": 0.15, "isotope": "2H", "quadrupole_coupling_size_MHz": 0.234, "highest_NQR_line_MHz": 0.184}, "Mg": {"Vzz_1e21_V_per_m2": -0.52, "asymmetry": 0.76, "isotope": "25Mg", "quadrupole_coupling_size_MHz": 2.48, "highest_NQR_line_MHz": 0.682}, "C1": {"Vzz_1e21_V_per_m2": 3.78, "asymmetry": 0.25}, "C2": {"Vzz_1e21_V_per_m2": 3.32, "asymmetry": 0.36}, "C3": {"Vzz_1e21_V_per_m2": 3.23, "asymmetry": 0.43}, "C4": {"Vzz_1e21_V_per_m2": 3.25, "asymmetry": 0.5}, "O1": {"Vzz_1e21_V_per_m2": -13.1, "asymmetry": 0.54, "isotope": "17O", "quadrupole_coupling_size_MHz": 8.11, "highest_NQR_line_MHz": 2.32}, "O2": {"Vzz_1e21_V_per_m2": -14.0, "asymmetry": 0.52, "isotope": "17O", "quadrupole_coupling_size_MHz": 8.67, "highest_NQR_line_MHz": 2.48}, "O3": {"Vzz_1e21_V_per_m2": -13.6, "asymmetry": 0.78, "isotope": "17O", "quadrupole_coupling_size_MHz": 8.39, "highest_NQR_line_MHz": 2.3}, "O4": {"Vzz_1e21_V_per_m2": -12.4, "asymmetry": 0.82, "isotope": "17O", "quadrupole_coupling_size_MHz": 7.68, "highest_NQR_line_MHz": 2.09}}}, "ground_state": {"method": "r²SCAN+rVV10", "program": "dft", "energy_above_hull_meV_per_atom": 128, "magnetic_order": "none"}, "notes_on_the_results": {"notes": ["Among the atoms of N, Vzz lies along 2 different directions.", "By Löwdin's projections, N's p orbital along the axis of Vzz holds 1.55 electrons, and the two across it 1.18 each on average. These counts move charge from anions to cations, so they compare only between sites with like neighbours, and to about 0.03 electron. In our tests such counts followed large changes of a gradient, but not always those of about 10%.", "Where the asymmetry is near 1, Vzz's sign and axis say little."]}, "run_times": {"this_property": ["r²SCAN+rVV10 single point with electric field gradients (62 atoms, 90 k-points): 30 s on 16 vCPUs (AMD EPYC).", "r²SCAN+rVV10 single point (62 atoms, 90 k-points): 33 s on 16 vCPUs (AMD EPYC).", "Together these used 17 vCPU-minutes."]}}